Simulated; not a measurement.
{"formula": "Bi2I4O13", "space_group": "P2_12_12_1", "property": "relaxed structure and ground state", "method": {"name": "r²SCANh", "program": "dft", "in_general": "The crystal is relaxed with density functional theory in a plane-wave PAW code, using r²SCANh, a hybrid of r²SCAN with a tenth of exact exchange, with spin. DFT starts from a learned potential's guess (PET-MAD or PET-OMat) where that lies near the starting structure, and from the starting structure too where the guess goes far. A few collinear magnetic orders are tried wherever a moment survives, and the relaxation keeps the starting symmetry unless such an order lowers it. All this is at 0 K, for perfectly ordered crystals, without zero-point energy, spin–orbit coupling, a Hubbard U or long-range dispersion forces. Here r²SCAN relaxes each crystal first and searches its magnetic orders. r²SCANh then relaxes it again on a coarser k-mesh, and its energy is corrected to the usual mesh by the change that r²SCAN shows between the two. That leaves an error of about 2 meV per atom in an insulator, and up to 20 in a metal. Where both functionals give a crystal no moments and a gap of over 0.15 eV, and r²SCAN shows that the coarser mesh displaces its structure, that is corrected in the same way.", "caveats": ["Spin–orbit coupling, which is left out, may narrow this gap. In our tests on 266 insulators with bismuth, pooled over methods from PBE and r²SCAN to hybrids and G₀W₀, it took 0.45 eV off the gap in the median, and up to 1.7."]}, "structure": {"cell": {"a": 5.76, "b": 12.361, "c": 16.889}, "sites": [["Bi", "4a", 0.2114, 0.1544, 0.1738], ["Bi", "4a", 0.23, 0.5135, 0.2033], ["I", "4a", 0.0617, 0.1411, 0.9692], ["I", "4a", 0.1168, 0.5482, 0.9273], ["I", "4a", 0.1821, 0.8289, 0.2367], ["I", "4a", 0.2367, 0.8332, 0.91], ["O", "4a", 0.0272, 0.0705, 0.3965], ["O", "4a", 0.0358, 0.5082, 0.5589], ["O", "4a", 0.0384, 0.6328, 0.4266], ["O", "4a", 0.0613, 0.1666, 0.5576], ["O", "4a", 0.0816, 0.5352, 0.8206], ["O", "4a", 0.0938, 0.9449, 0.5509], ["O", "4a", 0.088, 0.3306, 0.2034], ["O", "4a", 0.0903, 0.8463, 0.8148], ["O", "4a", 0.1039, 0.2897, 0.3902], ["O", "4a", 0.0918, 0.9827, 0.2245], ["O", "4a", 0.1099, 0.1532, 0.8145], ["O", "4a", 0.1301, 0.6674, 0.2631], ["O", "4a", 0.1903, 0.7167, 0.561]], "relaxed_in": "r²SCANh", "starting_structure": "a measured one from the Crystallography Open Database", "before_relaxation": {"space_group": "P2_12_12_1", "cell": {"a": 5.683, "b": 12.394, "c": 16.849}, "sites": [["Bi", "4a", 0.216, 0.1559, 0.175], ["Bi", "4a", 0.2277, 0.5123, 0.2027], ["I", "4a", 0.0604, 0.1405, 0.97], ["I", "4a", 0.1202, 0.547, 0.9276], ["I", "4a", 0.1887, 0.8279, 0.2353], ["I", "4a", 0.236, 0.8325, 0.9115], ["O", "4a", 0.0286, 0.0683, 0.3987], ["O", "4a", 0.0369, 0.5066, 0.5579], ["O", "4a", 0.0416, 0.632, 0.4238], ["O", "4a", 0.0634, 0.1642, 0.5576], ["O", "4a", 0.0818, 0.537, 0.8196], ["O", "4a", 0.0861, 0.9418, 0.5498], ["O", "4a", 0.0867, 0.3312, 0.2025], ["O", "4a", 0.0867, 0.8439, 0.8164], ["O", "4a", 0.0963, 0.2881, 0.3918], ["O", "4a", 0.0968, 0.9816, 0.2249], ["O", "4a", 0.1012, 0.1552, 0.8149], ["O", "4a", 0.1296, 0.6646, 0.2623], ["O", "4a", 0.1964, 0.7158, 0.5593]]}}, "values": {"volume_Å3_per_atom": 15.82, "density_g_per_cm3": 6.26, "formation_energy_eV_per_atom": -0.565, "band_gap_eV": 4.47, "least_direct_gap_eV": 4.47, "magnetic_order": "none"}, "measured": ["Measured at 163 K: a = 5.683 Å, b = 12.394 Å and c = 16.849 Å (Cao et al., Inorganic Chemistry, 2011; COD 4327180). The relaxed volume is 1.3% larger. In the measured cell, the relaxed fractional coordinates put every atom within 0.07 Å of its measured place."], "notes_on_the_results": {"notes": ["Relaxed Bi₂I₄O₁₃: space group P2_12_12_1, 76 atoms in the primitive cell, 15.82 Å³ per atom, 6.26 g/cm³", "Neighbours: Bi1 has 7 O at 2.24 to 2.66 Å [1 more O at 3.17 Å]. Bi2 has 8 O (5 at 2.23 to 2.40 and 3 at 2.72 to 3.02 Å). I1, I2 and I4 have 3 O at 1.80 to 1.85 Å [IO₃ trigonal pyramid]. I3 has 4 O at 1.79 to 2.07 Å. O1, O3 and O5 have 1 I at 1.82 to 1.85 Å and 1 Bi at 2.24 to 2.35 Å (I–O–Bi 121 to 144°). O2, O6 and O13 have 1 I at 1.80 Å and 1 Bi at 2.55 to 2.80 Å (I–O–Bi 117 to 136°). O4 and O9 have 1 I at 1.80 to 1.81 Å. O7, O10 and O12 have 1 I at 1.86 to 2.07 Å and 2 Bi at 2.23 to 2.40 Å. O8 has 1 I at 1.82 Å and 2 Bi at 2.64 and 2.72 Å. O11 has 1 I at 1.79 Å and 1 Bi at 3.02 Å (I–O–Bi 120°). The shortest Bi–Bi distance is 3.71 Å.", "Formation energy: −0.565 eV per atom, from rhombohedral Bi (space group R-3m), solid I₂ (space group Cmce) and O₂ molecules.", "Magnetism: no moments.", "r²SCAN had relaxed the crystal to 15.92 Å³ per atom.", "Band gap (r²SCANh): 4.47 eV, direct, at Γ. Spin–orbit coupling, which is left out, may narrow this gap. In our tests on 266 insulators with bismuth, pooled over methods from PBE and r²SCAN to hybrids and G₀W₀, it took 0.45 eV off the gap in the median, and up to 1.7. On this structure r²SCAN's gap is 3.73 eV, and direct."]}, "run_times": {"this_calculation": ["The learned potential PET-MAD, first guess at the structure, which DFT may not use (76 atoms): 23 s on 4 vCPUs (AMD EPYC).", "r²SCAN single point, 3 runs (76 atoms): from 40 s (8 k-points, spin-polarised) to 82 s (40 k-points) on 16 vCPUs (AMD EPYC), summing to 3.0 min.", "r²SCAN single point (76 atoms, 4 k-points): 4.8 min on 4 vCPUs (Intel Xeon).", "r²SCAN relaxation (76 atoms, 8 k-points, 11 steps): 4.5 min on 16 vCPUs (AMD EPYC).", "r²SCANh relaxation (76 atoms, 4 k-points, 8 steps): 6.0 min on 32 vCPUs (AMD EPYC).", "r²SCAN single point with band energies, 2 runs (76 atoms, 8 k-points): 41 s (bands at 14 k-points) and 81 s (bands at 26 k-points) on 16 vCPUs (AMD EPYC).", "r²SCANh single point with band energies (76 atoms, 4 k-points, bands at 2 k-points): 79 s on 32 vCPUs (AMD EPYC).", "Together these used 6.8 vCPU-hours."]}}